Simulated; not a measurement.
{"formula": "PbTiO3", "space_group": "P4mm", "property": "relaxed structure and ground state", "method": {"name": "PBE0", "program": "dft", "in_general": "The crystal is relaxed with density functional theory in a plane-wave PAW code, using PBE0, a hybrid functional with a quarter of exact exchange, with spin. DFT starts from a learned potential's guess (PET-MAD or PET-OMat) where that lies near the starting structure, and from the starting structure too where the guess goes far. A few collinear magnetic orders are tried wherever a moment survives, and the relaxation keeps the starting symmetry unless such an order lowers it. All this is at 0 K, for perfectly ordered crystals, without zero-point energy, spin–orbit coupling, a Hubbard U or long-range dispersion forces. Here r²SCAN relaxes each crystal first and searches its magnetic orders. PBE0 then relaxes it again on a coarser k-mesh, and its energy is corrected to the usual mesh by the change that r²SCAN shows between the two. In HSE06, where we tested it, that leaves an error of about 2 meV per atom in an insulator, and up to 20 in a metal. Where both functionals give a crystal no moments and a gap of over 0.15 eV, and r²SCAN shows that the coarser mesh displaces its structure, that is corrected in the same way.", "caveats": ["Spin–orbit coupling, which is left out, may narrow this gap. In our tests on 186 insulators with lead, pooled over methods from PBE and r²SCAN to hybrids and G₀W₀, it took 0.3 eV off the gap in the median, and up to 1.4."]}, "values": {"volume_Å3_per_atom": 13.54, "density_g_per_cm3": 7.43, "band_gap_eV": 3.92, "least_direct_gap_eV": 4.66, "magnetic_order": "none"}, "structure": {"cell": {"a": 3.809, "c": 4.667}, "sites": [["Pb", "1a", 0, 0, 0], ["Ti", "1b", 0.5, 0.5, 0.4427], ["O", "1b", 0.5, 0.5, 0.8103], ["O", "2c", 0.5, 0, 0.3319]], "relaxed_in": "PBE0", "starting_structure": "a measured one from the Crystallography Open Database", "before_relaxation": {"space_group": "P4mm", "cell": {"a": 3.899, "c": 4.15}, "sites": [["Pb", "1a", 0, 0, 0], ["Ti", "1b", 0.5, 0.5, 0.4618], ["O", "1b", 0.5, 0.5, 0.887], ["O", "2c", 0.5, 0, 0.385]]}}, "measured": ["Measured at 298 K: a = 3.899 Å and c = 4.150 Å (Yoshiasa et al., Acta Crystallographica B, 2016; COD 2107521). The relaxed volume is 7.3% larger. In the measured cell, the relaxed fractional coordinates put every atom within 0.17 Å of its measured place."], "notes_on_the_results": {"notes": ["Relaxed PbTiO₃: space group P4mm, 5 atoms in the primitive cell, 13.54 Å³ per atom, 7.43 g/cm³", "Neighbours: Pb has 8 O (4 at 2.45 and 4 at 2.84 Å). Ti has 5 O (1 at 1.72 and 4 at 1.97 Å) [TiO₅ square pyramid]. O1 has 1 Ti at 1.72 Å and 4 Pb at 2.84 Å. O2 has 2 Ti at 1.97 Å (150° apart) and 2 Pb at 2.45 Å. The shortest Pb–Ti distance is 3.39 Å, Pb–Pb 3.81 Å and Ti–Ti 3.81 Å.", "The strongest bonds, judged by their lengths, form layers, but the longer bonds between those, of which the shortest is Pb–O at 2.84 Å, add up to enough for the network to count as three-dimensional.", "Formation energy: −2.401 eV per atom, from fcc Pb (space group Fm-3m), ω-Ti (space group P6/mmm; PBE0 puts this form 12 meV per atom lower than hcp Ti) and O₂ molecules.", "Magnetism: no moments.", "r²SCAN had relaxed the crystal to 13.24 Å³ per atom.", "Band gap (PBE0): 3.92 eV, indirect, from X to Z. The least direct gap is 4.66 eV, at X. Spin–orbit coupling, which is left out, may narrow this gap. In our tests on 186 insulators with lead, pooled over methods from PBE and r²SCAN to hybrids and G₀W₀, it took 0.3 eV off the gap in the median, and up to 1.4. On this structure r²SCAN's gap is 2.26 eV, and its least direct gap is 3.38 eV."]}, "run_times": {"this_calculation": ["r²SCAN single point, 3 runs (5 atoms): from 3 s (5×5×5 k-mesh) to 6 s (150 k-points, spin-polarised) on 4 vCPUs, summing to 13 s.", "r²SCAN relaxation, 3 runs (5 atoms): from 5 s (150 k-points, 2 steps) to 8 s (588 k-points, 2 steps) on 4 vCPUs (Intel Xeon), summing to 21 s.", "PBE0 relaxation (5 atoms, 5×5×5 k-mesh, 8 steps): 14 s on 16 vCPUs (AMD EPYC).", "r²SCAN single point with band energies, 2 runs (5 atoms, 150 k-points): 4 s (bands at 8 k-points) and 5 s (bands at 91 k-points) on 4 vCPUs (AMD EPYC).", "PBE0 single point with band energies (5 atoms, 180 k-points, bands at 3 k-points): 11 s on 16 vCPUs (Intel Xeon).", "Together these used 9.5 vCPU-minutes."]}}